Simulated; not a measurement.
{"material": "ZrO2 with Al on 12.5% of the cation sites and compensating vacancies on 3.12% of the O sites, stress-free", "series": ["Fluorite oxides with 4 Al on cation sites and 2 anion vacancies, in a cell of 32 formula units, stress-free: the host changes", "ZrO2 with 2n Al on cation sites and n anion vacancies, in a cell of 32 formula units, stress-free: the number n changes", "ZrO2 with 4 X on cation sites and 2 anion vacancies, in a cell of 32 formula units, stress-free: the element X changes", "ZrO2 with 4 Al on cation sites and 2 anion vacancies, in a cell of 32 formula units, stress-free: the dopants' arrangement changes"], "method": "Plane-wave PAW DFT in our DFT code, with static nuclei, in a neutral periodic cell of 32 formula units, Zr28Al4O62. Structures were searched with the learned potential PET-MAD, which also proposed the steps, and relaxed on r²SCAN+rVV10's forces at the k-point (¼, ¼, ¼). Values in r²SCAN, PBEsol and LDA are each relaxed again in that functional, on its own lattice, and HSE06's are single points on the r²SCAN+rVV10 structures. Energies, gaps and charges are taken on four k-points that include Γ, after a search for lower electronic states, which also tries spin in the main method, and in the others if the gap is narrow. A gap is between the last filled and the first empty level there, a defect's included. The smooth cutoff is centred at 570 eV, or 510 eV in HSE06. The cell's edges are free and its angles held. The polar phase's long axis is a, its polar and spacer layers alternate along b, and its polar axis is c. Space groups are those of the pure oxides. The starting state was tested for a plateau by relaxing its atoms further, towards 0.001 eV/Å, and then its cell if they moved, and any fall of over 0.5 meV per formula unit was kept. The reversed states and any minimum on a route weren't tested so. The cations are in one fixed quasi-random arrangement. Coordinations are Hoppe's effective ones, with their weighted bond lengths. The dopants' and vacancies' sites aren't searched again in the reversed state, so it can differ in energy. Uniform reversal is a climbing elastic band on which the rows of anions along c are held in step, as is the ions' net shift along a and b. The atoms are otherwise free. A barrier is its top over the starting state. That top wasn't tested for a second unstable direction, so a lower way may lie beside it. The polarisation is half the charge that a reversal moves along c, by Berry phases. Those phases, and the images' and the reversed state's energies, are at (¼, ¼, ¼). The steepest slope is the field along c at which the band's own path would run downhill throughout. Nothing is relaxed in a field, so it only estimates the intrinsic coercive field. Real films switch by nuclei and moving walls, at lower fields. The free path holds no atoms, and its barrier depends on the cell's size. It was searched with PET-MAD, on which its way between the saddles rests. The other methods have only the saddle that is highest in the main one.", "known_errors": ["The checks against measurements give mean differences, for r²SCAN+rVV10 unless another method is named. Our marks were set beforehand. A value's is in brackets, and changes between compositions or stresses have to be within 50% of their size, with 80% going the right way.", "The polarisation by the tetragonal route, against spontaneous ones inferred from Y-doped HfO2 films: 12% off on 3 values (mark 20%). This met our marks.", "That polarisation, against √3 times the remanent one of (111) HfO2 films with Ce, Y or Zr: 2.1 times as large on 5 values (mark 20%); the changes are 46% off; 2 of 2 go the right way. This missed our marks. A remanent value counts only the part of a film that is polar and switches.", "The steepest slope of a uniform reversal's energy against its polarisation, on the route where it's least, against the coercive fields along c of (111) HfO2 films with Ce, Y or Zr: 7.7 times as large on 5 values (mark 50%). This missed our marks. Films switch by nuclei and moving walls.", "Barriers have no measured values. Other dopants weren't checked, nor the effects of vacancies or strain.", "VASP's r²SCAN+rVV10 differs by 4% on 22 barriers (of 74 meV per formula unit on average).", "In undoped crystals, on 24 barriers (of 106 meV per formula unit on average), the differences from the RPA are 5% for r²SCAN+rVV10, 7% for r²SCAN, 5% for PBEsol, 9% for LDA and 12% for HSE06.", "The free path is searched twice, the second time harder, and the lower sound one is kept. ", "Our DFT code warns that the Berry phases' mesh is coarse, but 2×2×4 k-points changed 15 polarisations by 0.3% at most.", "Another quasi-random arrangement of the dopants changed 48 uniform barriers by 11% on average, and 37 meV per formula unit at most."], "doubts": ["Some of these results are doubtful; see the notes after them."], "starting_state": {"r²SCAN+rVV10": {"a_b_c_A": [5.243, 5.027, 5.06], "volume_per_cation_site_A3": 33.34, "by_element": {"Al": {"coordination": 5.1, "bond_A": 1.892, "bader_charge_e": 2.59}, "Zr": {"coordination": 6.3, "bond_A": 2.128, "bader_charge_e": 2.68}, "O": {"coordination": 3.1, "bond_A": 2.089, "bader_charge_e": -1.38}}, "mean_anion_shifts_from_fluorite_A": {"tetragonal_along_a": 0.348, "polar_along_c": 0.171, "antipolar_along_c": 0.238}}, "gap_eV": {"r²SCAN+rVV10": 4.24, "HSE06": 5.37}}, "uniform_reversal": {"by the tetragonal structure": {"motion": "The threefold oxygens go back through their fluorite sites, and the same layers end polar.", "no_band_to_a_reversed_state": "In r²SCAN+rVV10 the reversed state relaxed to a structure nearer to the tetragonal phase. It ended 0.31 Å rms from the pure tetragonal phase, with 1 atom over 0.7 Å from its sites, and 14% of the way to the antipolar phase.", "r²SCAN+rVV10": {"tetragonal_minimum": "yes", "anions'_mean_travel_against_the_cations_A": 0.146, "effective_charge_of_an_anion_over_that_travel_e": -1.96, "images": {"charge_switched_uC_per_cm2": [0.0, 4.0, 8.1, 13.3, 17.0, 21.8, 26.6], "largest_force_left_eV_per_A": 0.03}}, "top": {"r²SCAN+rVV10": {"a_b_c_A": [5.219, 5.046, 5.06], "volume_per_cation_site_A3": 33.31, "by_element": {"Al": {"coordination": 4.7, "bond_A": 1.868, "bader_charge_e": 2.59}, "Zr": {"coordination": 6.2, "bond_A": 2.126, "bader_charge_e": 2.69}, "O": {"coordination": 3.0, "bond_A": 2.082, "bader_charge_e": -1.38}}, "mean_anion_shifts_from_fluorite_A": {"tetragonal_along_a": 0.321, "polar_along_c": 0.095, "antipolar_along_c": 0.148}}, "gap_eV": {"r²SCAN+rVV10": 4.23, "HSE06": 5.35}}}, "with the layers changing roles": {"motion": "The spacer layers turn polar as the polar ones turn into spacers. Halfway is the Pbcn structure, or the tetragonal one where the antipolar shift vanishes.", "no_band_to_a_reversed_state": "In r²SCAN+rVV10 the reversed state relaxed to a structure nearer to the tetragonal phase. It ended 0.30 Å rms from the pure tetragonal phase, with 1 atom over 0.7 Å from its sites, and 15% of the way to the monoclinic phase."}, "across the cation planes": {"motion": "The threefold oxygens go on through a plane of cations, by the Pbcm structure. That moves charge the opposite way to the other two routes.", "polarisation_uC_per_cm2": {"r²SCAN+rVV10": 80.1, "r²SCAN": 81.3, "PBEsol": 79.0, "LDA": 79.2}, "steepest_slope_as_a_field_there_and_back_MV_per_cm": {"r²SCAN+rVV10": [18.7, 14.1], "r²SCAN": [19.2, 14.7], "PBEsol": [18.3, 13.9], "LDA": [18.8, 14.8]}, "r²SCAN+rVV10": {"anions'_mean_travel_against_the_cations_A": 0.858, "effective_charge_of_an_anion_over_that_travel_e": -2.01, "images": {"charge_switched_uC_per_cm2": [0.0, 9.2, 19.8, 32.5, 61.1, 79.5, 94.7, 110.8, 126.0, 138.7, 150.7, 160.2], "largest_force_left_eV_per_A": 0.04}}, "top": {"r²SCAN+rVV10": {"a_b_c_A": [5.227, 4.946, 5.051], "volume_per_cation_site_A3": 32.64, "by_element": {"Al": {"coordination": 4.8, "bond_A": 1.899, "bader_charge_e": 2.59}, "Zr": {"coordination": 6.2, "bond_A": 2.126, "bader_charge_e": 2.67}, "O": {"coordination": 3.0, "bond_A": 2.079, "bader_charge_e": -1.37}}, "mean_anion_shifts_from_fluorite_A": {"tetragonal_along_a": 0.332, "polar_along_c": 0.594, "antipolar_along_c": 0.577}}, "gap_eV": {"r²SCAN+rVV10": 3.95, "HSE06": 5.04}}}}, "r²SCAN+rVV10_structure_at_the_top_across_the_cation_planes": {"cell_A": [[10.454, 0.0, 0.0], [0.0, 9.891, 0.0], [0.0, 0.0, 10.101]], "fractional_positions": {"Al": "0.9892 0.0353 0.9649; 0.2259 0.5108 0.2203; 0.5348 0.5110 0.4473; 0.5027 0.7133 0.7213", "Zr": "0.0174 0.0065 0.4666; 0.9910 0.2306 0.2097; 0.9755 0.2432 0.7224; 0.0202 0.5030 0.9724; 0.0125 0.5149 0.4863; 0.9867 0.7373 0.2331; 0.9882 0.7456 0.7283; 0.2362 0.0073 0.2377; 0.2303 0.0360 0.7073; 0.2582 0.2382 0.9729; 0.2758 0.2635 0.4701; 0.2357 0.5186 0.7190; 0.2679 0.7120 0.9883; 0.2709 0.7310 0.4545; 0.5053 0.0120 0.9778; 0.5122 0.0130 0.4731; 0.4783 0.2506 0.2202; 0.4854 0.2485 0.7271; 0.5215 0.5082 0.9754; 0.4862 0.7343 0.2337; 0.7319 0.0153 0.2123; 0.7201 0.0010 0.7230; 0.7626 0.2399 0.9697; 0.7635 0.2357 0.4753; 0.7401 0.5095 0.2160; 0.7327 0.5167 0.7381; 0.7755 0.7495 0.9732; 0.7598 0.7324 0.4786", "O": "0.1191 0.1174 0.0869; 0.1254 0.1615 0.3482; 0.1263 0.1618 0.5965; 0.1135 0.1252 0.8492; 0.0706 0.4114 0.1888; 0.1939 0.4382 0.5126; 0.0501 0.4323 0.7371; 0.2045 0.4319 0.9474; 0.1251 0.6400 0.1077; 0.1313 0.6218 0.3450; 0.1170 0.6581 0.5989; 0.1302 0.6612 0.8508; 0.0534 0.9243 0.2435; 0.2051 0.9286 0.4486; 0.0810 0.9148 0.6744; 0.3659 0.1112 0.1021; 0.3774 0.1113 0.3468; 0.3755 0.1083 0.5910; 0.3658 0.1110 0.8442; 0.3028 0.3473 0.2345; 0.4515 0.3510 0.4694; 0.3058 0.3280 0.7074; 0.4386 0.3230 0.9748; 0.3751 0.5916 0.1045; 0.3877 0.5882 0.3566; 0.3593 0.6667 0.6197; 0.3879 0.6190 0.8472; 0.2970 0.8133 0.2250; 0.4487 0.8314 0.4315; 0.3542 0.8819 0.9666; 0.6211 0.1570 0.0955; 0.6232 0.1414 0.3467; 0.6206 0.1516 0.6017; 0.6152 0.1438 0.8494; 0.5607 0.4294 0.1976; 0.6890 0.4178 0.4428; 0.5537 0.4284 0.7661; 0.7076 0.4345 0.9720; 0.6268 0.6593 0.0989; 0.6280 0.6444 0.3522; 0.6080 0.6244 0.5992; 0.6271 0.6623 0.8517; 0.5487 0.9243 0.1878; 0.6903 0.9188 0.5002; 0.5319 0.8954 0.7233; 0.6841 0.9257 0.9645; 0.8733 0.0944 0.0894; 0.8722 0.1040 0.3460; 0.8741 0.0914 0.6000; 0.8669 0.0970 0.8453; 0.8134 0.3234 0.1974; 0.9413 0.3276 0.4954; 0.7939 0.3243 0.7240; 0.9517 0.3129 0.9571; 0.8814 0.6091 0.0954; 0.8777 0.5940 0.3471; 0.8670 0.6027 0.6024; 0.8806 0.6047 0.8521; 0.8037 0.8283 0.2176; 0.9402 0.8188 0.4620; 0.8060 0.8228 0.7350; 0.9641 0.8560 0.9581"}}, "notes_on_the_results": {"doubts": ["The cell that is listed as the polar phase is strongly distorted, and lies 33% of the way to the tetragonal phase. The other energies count from it."]}, "run_times": ["tighter r²SCAN+rVV10 relaxations of the phases in our DFT code, 11 runs (94 atoms): 91 to 361 s each on 8 vCPUs (Intel Xeon).", "one route's r²SCAN+rVV10 relaxations and elastic bands in our DFT code, with starts and steps from PET-MAD, 3 runs (94 atoms): 402 to 1,307 s each on 8 vCPUs (Intel Xeon).", "a search for paths with PET-MAD, and its r²SCAN+rVV10 saddles in our DFT code, 2 runs (94 atoms): 1,092 to 1,334 s each on 16 vCPUs (Intel Xeon).", "r²SCAN+rVV10 single points in our DFT code, with a search for lower electronic states and Bader charges (94 atoms): 1,814 s on 16 vCPUs (Intel Xeon).", "the phases, bands and saddle relaxed again in r²SCAN, in our DFT code, with steps from PET-MAD (94 atoms): 1,145 s on 8 vCPUs (Intel Xeon).", "tighter r²SCAN relaxations of the phases in our DFT code (94 atoms): 377 s on 8 vCPUs (Intel Xeon).", "r²SCAN single points in our DFT code, with a search for lower electronic states (94 atoms): 272 s on 16 vCPUs (AMD EPYC).", "the phases, bands and saddle relaxed again in PBEsol, in our DFT code, with steps from PET-MAD (94 atoms): 892 s on 8 vCPUs (Intel Xeon).", "tighter PBEsol relaxations of the phases in our DFT code (94 atoms): 351 s on 8 vCPUs (Intel Xeon).", "PBEsol single points in our DFT code, with a search for lower electronic states (94 atoms): 59 s on 16 vCPUs (Intel Xeon).", "the phases, bands and saddle relaxed again in LDA, in our DFT code, with steps from PET-MAD (94 atoms): 1,126 s on 8 vCPUs (Intel Xeon).", "tighter LDA relaxations of the phases in our DFT code (94 atoms): 230 s on 8 vCPUs (Intel Xeon).", "LDA single points in our DFT code, with a search for lower electronic states (94 atoms): 56 s on 16 vCPUs (Intel Xeon).", "HSE06 single points in our DFT code, with a search for lower electronic states (94 atoms): 1,790 s on 16 vCPUs (Intel Xeon 6975P-C).", "r²SCAN+rVV10 single points in our DFT code, with a search for lower electronic states and Berry phases (94 atoms): 1,977 s on 16 vCPUs (Intel Xeon).", "r²SCAN single points in our DFT code, with a search for lower electronic states and Berry phases (94 atoms): 353 s on 16 vCPUs (AMD EPYC).", "PBEsol single points in our DFT code, with a search for lower electronic states and Berry phases (94 atoms): 387 s on 16 vCPUs (Intel Xeon).", "LDA single points in our DFT code, with a search for lower electronic states and Berry phases (94 atoms): 84 s on 16 vCPUs (Intel Xeon)."]}